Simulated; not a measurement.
{"formula": "Mn4Se5S", "space_group": "C2/m", "property": "orbital make-up of the electronic states", "method": {"name": "r²SCAN, with Löwdin's projections of the states", "program": "our DFT code", "known_error": "In our tests on 61 crystals, our DFT code and VASP agreed within 0.05 eV on a centre and 1 point on a share nine times in ten, but another choice of orbitals often changes a share by 10 to 60% of itself, and typically moves a centre by 0.1 eV, or by 0.3 for an early metal's d and 0.7 for a metal's p."}, "notes": ["Our DFT code projects the states on free atoms' orbitals, made orthogonal by Löwdin's method, and our own script averages over energy, so counts and shares are approximate.", "A shell's centre is the mean energy of the middle 80% of its filled states, over all its element's atoms, and its marks are the means around their 10% and 90% points. Its count includes its share of the bonds, so a formally empty shell has one too.", "Energies are from the Fermi level, and states are counted down to −12 eV, or −17 for Se 4p and S 3p. A shell may have gaps between its marks, so its centre is a mean and needn't be a level. Weight in a distant band can pull a mark far out, and the centre too.", "Densities of states are of both spins, and are converged to about 5%, except beside narrow peaks and in dips. Those at the Fermi level are averaged over about 0.1 eV, so beside a steep edge they take in its tail.", "The rest of the states lies in shells that aren't named, such as most elements' outer s, or in no orbital, as between the atoms. Most metals' empty p shells aren't projected on, so their neighbours' counts and shares take in part of that weight.", "These states are calculated without spin–orbit coupling, which would split Se 4p.", "The remaining notes are on the crystal's structure and ground state.", "Without a U, r²SCAN can turn an insulating sulfide or selenide with moments into a metal, as r²SCAN did GaV₄S₈ in our tests, though most such metals had no gap in HSE06 either.", "r²SCAN can give a metal moments that are too large, or that the real one lacks, and can choose the wrong order.", "r²SCAN's large moments on Mn made several metals' volumes over 5% too large in our tests."], "values": {"filled_shells": {"Mn 3d": {"electrons_per_atom": 5.3, "centre_eV": -3.62, "lower_mark_eV": -4.9, "upper_mark_eV": -2.0}, "Se 4p": {"electrons_per_atom": 4.7, "centre_eV": -2.98, "lower_mark_eV": -5.2, "upper_mark_eV": -0.9}, "S 3p": {"electrons_per_atom": 5.0, "centre_eV": -4.09, "lower_mark_eV": -5.9, "upper_mark_eV": -1.4}}, "states_at_the_fermi_level_per_eV_per_atom": 0.28, "mean_states_per_eV_per_atom_in_ranges_from_the_fermi_level": {"−1.5 to 0 eV": 0.47, "−0.3 to 0 eV": 0.27, "0 to 0.3 eV": 0.25, "0 to 1.5 eV": 0.46}, "shares_at_the_fermi_level_percent": {"Se 4p": 62, "Mn 3d": 22, "S 3p": 12, "the rest": 5}, "states_at_the_fermi_level_per_eV_per_atom_of_its_element": {"Mn 3d": 0.15, "Se 4p": 0.35, "S 3p": 0.34}}, "structure": {"cell": {"a": 16.07, "b": 3.617, "c": 7.403, "beta": 103.23}, "sites": [["Mn", "4i", 0.167, 0, 0.593], ["Mn", "4i", 0.4969, 0, 0.247], ["Se", "2a", 0, 0, 0], ["Se", "4i", 0.3359, 0, 0.6447], ["Se", "4i", 0.3353, 0, 0.1782], ["S", "2c", 0, 0, 0.5]], "relaxed_in": "r²SCAN", "starting_structure": "a calculated one from the Alexandria database"}, "ground_state": {"method": "r²SCAN", "program": "our DFT code", "energy_above_hull_meV_per_atom": 54, "magnetic_order": "ferromagnetic"}, "notes_on_the_results": {"notes": ["Within 1.5 eV of the Fermi level the density of states, per eV and atom and averaged over about 0.1 eV, is highest (0.80) at the upper end of that range. Within 1.5 eV of the Fermi level it is lowest (0.24) at +0.25 eV."]}, "run_times": {"this_property": ["Our DFT code, r²SCAN single point with density of states (10 atoms, 500 k-points, 3,249-point k-mesh for the density of states, spin-polarised): 2.7 min on 16 vCPUs (AMD EPYC)."]}}